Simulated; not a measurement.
{"formula": "EuCm(PO4)2", "space_group": "I-4m2", "property": "magnetic ground state among collinear orders", "method": {"name": "r²SCAN", "program": "dft", "known_error": "On compounds of Ce, Yb and the actinides in our tests, it told rightly whether a magnet has a net moment or is an antiferromagnet in 29 of 41, and gave moments to 30 of 43 that have no magnetic order."}, "notes": ["The moments are spins alone, and a site's is that within a sphere whose radius is about 0.4 of its atom's shortest bond.", "The values with spin–orbit coupling rest on a further run, with no atom moved and the spins started along c. All the others leave it out.", "Nearly all the compounds of Cm from which the hull is built are copies of like elements' compounds, so a missing competing phase is likelier than usual.", "r²SCAN puts Eu's filled 4f levels too high, which narrows the gap of a compound of divalent Eu or closes it, and its volume can be 5% too small. It also binds trivalent Eu too weakly, by about 0.6 eV for each Eu atom beyond its usual error, in our test against measurement.", "The ground state's two gaps alone don't show whether spin–orbit coupling has inverted the bands.", "Beside the open 4f shell of trivalent Ce, Eu or Yb, the gap in r²SCAN usually opens at the 4f levels, and was 4 to 8 times too narrow in our tests on five oxides."], "caution": "Some of these results are doubtful; see the notes after them.", "values": {"magnetic_order": "ferrimagnetic", "kind_of_order_is_decided_in_this_method": true, "net_moment_μB_per_formula_unit": 6.99, "magnetisation_T": 0.53, "site_moments_μB": {"Eu": [6.02, -5.98], "Cm": 6.45}, "with_spin_orbit": {"sizes_of_spin_moments_μB": {"Eu": 5.98, "Cm": 6.22}, "net_spin_moment_μB_per_formula_unit": 6.75}, "without_it_on_the_same_k_points": {"sizes_of_spin_moments_μB": {"Eu": 5.99, "Cm": 6.44}, "net_spin_moment_μB_per_formula_unit": 6.96}, "list_of_orders_from_another_structure_or_filling": [{"order": "spins opposed in half of the Cm–Cm pairs at 5.87 Å, half of the Eu–Eu pairs at 5.87 Å and none of the Cm–Eu pairs at 3.84 Å", "energy_meV_per_magnetic_atom": -1.7}, {"order": "parallel spins", "energy_meV_per_magnetic_atom": 0}, {"order": "the ground state's order (spins opposed in none of the Cm–Cm pairs at 5.87 Å, half of the Eu–Eu pairs at 5.87 Å and half of the Cm–Eu pairs at 3.84 Å)", "energy_meV_per_magnetic_atom": 8.7}, {"order": "Cm opposed to Eu (spins opposed in none of the Cm–Cm pairs at 5.87 Å, none of the Eu–Eu pairs at 5.87 Å and all of the Cm–Eu pairs at 3.84 Å)", "energy_meV_per_magnetic_atom": 17.3}]}, "structure": {"cell": {"a": 7.058, "c": 6.169}, "sites": [["Eu", "2a", 0, 0, 0], ["Cm", "2c", 0, 0.5, 0.25], ["P", "2b", 0, 0, 0.5], ["P", "2d", 0, 0.5, 0.75], ["O", "8i", 0.1714, 0, 0.6551], ["O", "8i", 0.3275, 0, 0.0962]], "relaxed_in": "r²SCAN", "starting_structure": "a guess, made by putting other elements into another crystal's structure, with its cell estimated from like compounds, by learned potentials and a fit to DFT's volumes"}, "ground_state": {"method": "r²SCAN", "program": "dft", "energy_above_hull_meV_per_atom": 7}, "notes_on_the_results": {"notes": ["By their coarse meshes of k-points, the list's energies can be several meV off.", "The runs in the list of orders had another structure, spin state or filling of the orbitals than the ground state, so their energies don't measure the coupling of its spins.", "Its Eu has a moment of about 6 μB, which marks it as trivalent, or nearly so. The real trivalent ion has no moment in its ground state, since its orbital moment, which is left out here, cancels its spin. r²SCAN also puts its one empty majority-spin 4f level at or just above the Fermi level, which closes any real gap or makes it far too narrow.", "Eu spins are opposed in half of the Eu–Eu pairs at 5.87 Å and in all at 6.17 Å.", "This is the lowest state found from 18 collinear starts. The list's distances and energies, per Eu or Cm atom, are from rougher runs with fewer k-points, on one structure close to the final one. With the two compared states relaxed and with the full k-points, this state lies 5.9 meV per Eu or Cm atom below parallel spins. The order that is lowest in the list ends 4.3 meV per Eu or Cm atom above this one. The list leaves out further states, from +26 up.", "Parallel spins gain 73 meV per Eu or Cm atom on leaving the crystal's symmetry, under which the electrons share a degenerate level's orbitals equally. That comes from filling some of those orbitals rather than others, together with the distortion, and mostly from the filling if the atoms hardly move. The comparison of the orders allows for it.", "A distortion to a lower symmetry shifts atoms by up to 0.02 Å, which is averaged out in the structure that is given. Before that averaging, Eu has 8 O at 2.38 to 2.48 Å."]}}